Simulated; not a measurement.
{"formula": "Li2Cu2ThSe4", "space_group": "C2/m", "property": "refractive index and optical absorption", "method": {"name": "r²SCAN by independent particles, moved to HSE06's gap, without excitons, local fields, phonons or spin–orbit coupling", "program": "dft", "known_error": "In our tests on 54 crystals with direct gaps over 1.2 eV, it missed the refractive index measured below the gap by 3% on average, while Abbe numbers were about a quarter too high, and absorption near the edge was often only half the measured."}, "notes": ["The onsets share the error of HSE06's gap. In our tests on 80 compounds of Cu or Ag, HSE06 missed the measured gap by 0.35 eV on average, and was usually too narrow.", "The remaining notes are on the crystal's structure and ground state.", "r²SCAN puts Cu's and Ag's filled d levels too high, so such a compound's gap is typically 0.6 to 1.1 eV too narrow, and can close."], "caution": "Some of these results are doubtful; see the notes after them.", "values": {"refractive_index_at_long_wavelengths": 2.62, "electronic_permittivity": 6.88, "refractive_index_at_589_nm": 2.9, "refractive_index_at_589_nm_by_polarisation": {"at 18° from a": 2.77, "along b": 2.9, "at 49° from c": 3.04}, "birefringence_at_long_wavelengths": 0.181, "birefringence_at_589_nm": 0.266, "abbe_number": null, "onset_of_direct_absorption_at_1_per_μm_eV": 2.35, "onset_above_band_gap_eV": 0.81, "onset_of_direct_absorption_at_10_per_μm_eV": 2.92, "direct_absorption_at_589_nm_per_μm": 0.61, "efficiency_of_an_ideal_solar_cell_0.5_μm_thick_by_direct_absorption_percent": 13.7}, "structure": {"cell": {"a": 14.744, "b": 3.994, "c": 7.853, "beta": 121.54}, "sites": [["Li", "4i", 0.1387, 0, 0.7035], ["Cu", "4i", 0.3181, 0, 0.6192], ["Th", "2a", 0, 0, 0], ["Se", "4i", 0.2306, 0, 0.2485], ["Se", "4i", 0.4907, 0, 0.2593]], "relaxed_in": "r²SCAN", "starting_structure": "a calculated one from the Alexandria database"}, "ground_state": {"method": "r²SCAN", "program": "dft", "energy_above_hull_meV_per_atom": 50, "magnetic_order": "none"}, "notes_on_the_results": {"notes": ["Every transition is moved up by 0.50 eV, which makes the least direct gap 1.54 eV, as in HSE06. That is also its band gap.", "The transition across r²SCAN's least direct gap, at Γ, is weak: its Kane energy 2|p|²/m is 0.04 eV, as a mean over polarisations. The first transition at that point whose mean Kane energy is 1 eV or more lies 1.01 eV higher.", "Direct absorption that is under 1 per μm, but can still matter in a thick piece, begins at the least direct gap of 1.54 eV.", "Some polarisation reaches 1 per μm at 2.04 eV, and at 2.53 eV all of them do, a spread of 0.50 eV. The first polarisation lies nearly perpendicular to the bc plane and the last along b, 90° apart.", "Up to 9 eV, the mean ε₂, smoothed by 0.1 eV, has peaks of 8.9 at 3.9 eV and 8.7 at 6.6 eV.", "Light of 589 nm lies above the direct gap, so the index there is the real part of a complex one, which we haven't tested and which can change fast with the wavelength. The mean index rises by 0.2859 from 656 to 486 nm, for an Abbe number of 6.7, which doesn't count, since the crystal absorbs at or near those wavelengths.", "Sunlight (AM1.5G) offers 27.5 mA/cm² above the band gap of 1.54 eV, of which a film 500 nm thick on a mirror, with no reflection at its front, absorbs 12.2. With only the radiative loss of a perfect absorber with that gap, a film's efficiency would be 13.7%."]}, "run_times": {"this_property": ["HSE06 single point with band energies (9 atoms, 108 k-points, bands at 3 k-points): 40 s on 16 vCPUs (Intel Xeon).", "r²SCAN single point with independent-particle optics (9 atoms, 96 k-points, 48-point k-mesh for the optics, 110 bands, k·p interpolation between the k-points): 2.1 min on 4 vCPUs (Intel Xeon).", "r²SCAN single point with independent-particle optics (9 atoms, 96 k-points, 1 k-point for the optics, 26 empty bands): 36 s on 4 vCPUs (Intel Xeon).", "Together these used 21 vCPU-minutes."]}}